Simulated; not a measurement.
{"formula": "Na2TlHoBr6", "space_group": "R3", "property": "relaxed structure and formation energy", "method": {"name": "r²SCAN+rVV10", "program": "our DFT code"}, "notes": ["A learned potential took the relaxation's first steps, and DFT finished it. No distortion of lower symmetry was looked for, except any that an order of spins or orbitals brings, so the crystal may be unstable against one.", "The values with spin–orbit coupling rest on a further run, with no atom moved. All the others leave it out. In our tests on six compounds, our DFT code and VASP differed by 0.01 eV per atom on average in the coupling's effect on the formation energy.", "The hull is built from a list of measured and predicted phases of these elements, in the same method. Most of those were relaxed by a learned potential and then loosely by DFT, which in a few left the potential's cell as it was.", "A label such as Na1 counts that element's sites, in the structure's order.", "Our list of phases has no other structure of this formula, so none was compared.", "Ho is calculated as trivalent, with its 4f electrons held in the core, so their moment and levels are left out. Its PAW file is pslibrary's, regenerated with an added f projector that was set by agreement with VASP.", "Holding 4f in the core leaves false steps in formation energy from one lanthanide to the next. The energy above the hull mostly cancels these steps. A frozen 4f shell overstates the lanthanides' contraction. In our r²SCAN tests against measured cells, insulators' volumes were typically 2% too large with Pr or Nd and 1 to 2% too small with Dy to Tm, against 0.5% too large with Y, La or Lu.", "The gap in r²SCAN+rVV10 is usually too narrow, but the 4f levels that are left out, above all Pr's and Tb's, can really lie inside a wide gap, and make the real one narrower still.", "With spin–orbit coupling a gap in r²SCAN+rVV10 is usually too narrow, so it needn't be nearer the real one than the gap without.", "Its values with spin–orbit coupling are our DFT code's without it, plus the changes that VASP finds in r²SCAN, since our DFT code can't add it with our PAW files that hold 4f electrons in the core."], "structure": {"cell": {"a": 7.406, "c": 20.262}, "sites": [["Na", "3a", 0, 0, 0], ["Na", "3a", 0, 0, 0.4822], ["Tl", "3a", 0, 0, 0.1943], ["Ho", "3a", 0, 0, 0.6737], ["Br", "9b", 0.0053, 0.321, 0.7462], ["Br", "9b", 0.0179, 0.6114, 0.2529]], "relaxed_in": "r²SCAN+rVV10", "before_relaxation": {"source": "a calculated one from the Alexandria database", "space_group": "R3", "cell": {"a": 7.594, "c": 20.82}, "sites": [["Na", "3a", 0, 0, 0], ["Na", "3a", 0, 0, 0.4851], ["Tl", "3a", 0, 0, 0.1953], ["Ho", "3a", 0, 0, 0.6781], ["Br", "9b", 0.008, 0.318, 0.7487], ["Br", "9b", 0.0277, 0.6255, 0.2588]]}}, "values": {"formation_energy_eV_per_atom": -1.745, "energy_above_hull_meV_per_atom": 20, "band_gap_eV": 4.32, "gap_is_direct": false, "least_direct_gap_eV": 4.37, "density_g_per_cm3": 4.63, "volume_Å3_per_atom": 32.08, "magnetic_order_without_4f_moments": "none", "formation_energy_with_spin_orbit_eV_per_atom": -1.726, "band_gap_with_spin_orbit_eV": 3.94, "least_direct_gap_with_spin_orbit_eV": 4.03, "dimensions_of_bonding": 3, "is_polar": true, "nearest_neighbours_Å": {"Ho–Br": 2.78, "Na–Br": 2.88, "Tl–Br": 3.18}, "neighbours": {"Na1": "6 Br (3 at 2.88 and 3 at 2.97 Å) [NaBr₆ octahedron, angles 80 to 97°]", "Na2": "6 Br (3 at 2.92 and 3 at 3.02 Å) [NaBr₆ octahedron, angles 77 to 99°]", "Tl": "6 Br (3 at 3.18 and 3 at 3.41 Å) [TlBr₆ octahedron, angles 79 to 107°]", "Ho": "6 Br (3 at 2.78 and 3 at 2.79 Å) [HoBr₆ octahedron, angles 84 to 97°]", "Br1": "1 Ho at 2.78 Å, 2 Na at 2.92 and 2.97 Å and 1 Tl at 3.41 Å", "Br2": "1 Ho at 2.79 Å, 2 Na at 2.88 and 3.02 Å and 1 Tl at 3.18 Å"}, "shortest_distances_of_other_pairs_Å": {"Na–Ho": 3.88, "Na–Tl": 3.94}, "lowest_mixture_of_other_formulas": [{"formula": "NaBr", "space_group": "Fm-3m", "share_of_atoms": 0.4, "formation_energy_eV_per_atom": -1.8, "structure_is_from": "the Materials Project"}, {"formula": "Tl3HoBr6", "space_group": "P2_1/c", "share_of_atoms": 0.333, "formation_energy_eV_per_atom": -1.432, "structure_is_from": "OQMD"}, {"formula": "HoBr3", "space_group": "C2/m", "share_of_atoms": 0.267, "formation_energy_eV_per_atom": -2.129, "structure_is_by_analogy": true}], "energy_above_that_mixture_meV_per_atom": 20}, "notes_on_the_results": {"notes": ["Through its 6 Br, Na1 shares a face with 1 Tl, edges with 3 Ho, and corners with 6 Na (Na–Br–Na 125 to 148°) and 3 Tl. Through its 6 Br, Na2 shares a face with 1 Ho, edges with 3 Tl, and corners with 6 Na (Na–Br–Na 125 to 148°) and 3 Ho. Through its 6 Br, Tl shares a face with 1 Na, edges with 3 Na, and corners with 3 Na and 6 Ho. Through its 6 Br, Ho shares a face with 1 Na, edges with 3 Na, and corners with 3 Na and 6 Tl.", "The formation energy is relative to bcc Na, hcp Tl, hcp Ho (taken without spin, though weak 5d moments would lower that metal by about 20 meV per atom in r²SCAN with 4f frozen) and solid Br₂.", "No moments survive from a start with parallel spins.", "The band gap is indirect, from the zone-boundary point k = (0, 0, 1.5) to a point near k = (0.43, 0.14, 0.5). The least direct gap lies at the zone-boundary point k = (0, 0, 1.5). Here k is in the reciprocal axes of the conventional cell.", "In VASP's r²SCAN, the gap with spin–orbit coupling is 4.00 eV, against 4.37 eV without it. Its band edges weren't searched for again with spin–orbit coupling, so its gap with that may be too wide."], "on_the_method": {"known_error": "On compounds with a large volume per atom in our tests, it missed measured formation enthalpies by 0.06 eV per atom and volumes by 1.7% on average. Its competing phases and elements may have used any of our builds. Put on one zero, their energies agreed within 0.13 meV per atom in nine of ten, but about one magnetic run in fifty ended in another state."}}, "run_times": {"relaxation_and_ground_state": ["The learned potential PET-OMat, first guess at the structure, which DFT may not use (10 atoms): 6 s on 4 vCPUs (AMD EPYC).", "Our DFT code, r²SCAN+rVV10 single point (10 atoms, 3×3×3 k-mesh, spin-polarised): 10 s on 4 vCPUs (Intel Xeon).", "Our DFT code, r²SCAN+rVV10 relaxation (10 atoms, 3×3×3 k-mesh, 7 steps): 14 s on 4 vCPUs (Intel Xeon).", "Our DFT code, r²SCAN+rVV10 relaxation (10 atoms, 5×5×5 k-mesh, 2 steps): 13 s on 16 vCPUs (Intel Xeon).", "Our DFT code, r²SCAN+rVV10 single point with band energies (10 atoms, 3×3×3 k-mesh, bands at 52 k-points): 7 s on 16 vCPUs (Intel Xeon).", "Our DFT code, r²SCAN+rVV10 single point with band energies (10 atoms, 3×3×3 k-mesh, bands at 33 k-points): 12 s on 4 vCPUs (Intel Xeon)."]}}